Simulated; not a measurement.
{"defect": "a vacancy of Si", "passivant": "H", "place": "0.9 Å into the Si₀.₇₅Ge₀.₂₅ from interface 1, strained Si₀.₇₅Ge₀.₂₅(001) under SiO₂", "stack": "SiO₂ on strained Si₀.₇₅Ge₀.₂₅(001)", "series": ["H at one Si vacancy (at Si104, a vacancy of Si) in a stack of SiO₂ on strained Si₀.₇₅Ge₀.₂₅(001), by the number of passivating atoms"], "model": "The clean cell has 208 atoms and is 10.9 × 10.9 Å in the plane. It repeats 18 Å of Si₀.₇₅Ge₀.₂₅ and 12 Å of amorphous SiO₂, with no vacuum. In the plane the Si₀.₇₅Ge₀.₂₅ has r²SCAN's lattice constant of Si (a = 5.444 Å). The alloy is ordered, but its atoms that bond to the film's anions are all Si, and so are those that bear H. Its band edges are those of a 16-atom cell of another order, which in r²SCAN lay within 0.06 eV (about 10% of the gap) of the mean of six random 64-atom ones. The film is one small, fully bonded network of about 2.2 g/cm³, which stands in for the glass. The channel's atoms with one, two and three bonds to O number 2, 5 and 2 at interface 1, and 2, 5 and 0 at interface 2. The cell has the bonds of a model of SiO₂ on Si(001). That is one of 48 networks that were annealed by switching bonds under a model of springs, with six H atoms on chosen sorts of site. The learned potential PET-MAD relaxed the lowest, and r²SCAN chose among eight for a low energy, a clean gap, a small field in the channel and a usual density. The cell was aged until 47 anneals and pushes with PET-MAD proposed nothing that r²SCAN put 0.01 eV lower. r²SCAN then relaxed its atoms and its period. A real interface has many local structures, and this is only one. The disorder of so small a cell leaves a built-in field of about 0.5 V/nm in the film, in HSE06, which shifts its levels with depth. The alloy's order has two planes of pure Si and two of half Ge in turn, which a trend with depth will follow. The three planes beside interface 2 have no Ge.", "method": "Plane-wave PAW DFT in our DFT code, with waves that fade out about a cutoff of 510 eV and end at 561, the one k-point (¼, ¼, ¼) and 0.01 eV of Gaussian smearing. The meta-GGA r²SCAN and the screened hybrid HSE06 each relaxed all the atoms, at a fixed lattice. The learned potential PET-MAD, which knows no charge, relaxed 72 starts of the bare defect and 44 with the passivant, and proposed their forms. Rough neutral single points, and then the relaxed states' orbitals, suggested which charges could be stable with the Fermi level between about -1.6 and 2.5 eV on HSE06's scale below. No charge past ±4 was tried, nor past ±2 in a cell that differs from the clean one only by an O atom or an added H. r²SCAN relaxed the likeliest forms, and any that were built by rule, with the charge 0, −1, −2 or −4 when bare and +1, 0 or −1 with the passivant. In each charge that the bare defect or the passivated one held, it also relaxed any new form among the lowest two that another learned potential found from those forms and 32 or more distortions. For the bare and the passivated defect that search had two rounds, whose starts and forms are counted together, repeats included. The second had more and other distortions, and handed up to twice as many forms to r²SCAN. HSE06 relaxed the lowest of them, and further starts. Each charge's lowest state was then solved again with a free spin and a search for lower electronic states. A charge counts only if it stays at the defect, and its periodic images are removed by this study's own solution of Komsa and Pasquarello's model for layered dielectrics. The single points are only of the charges that HSE06 holds. So small a cell can't show a shallow level. A layer's band edges are calculated apart, in the same functional on a k-mesh, and lined up by the potential at its inner atoms. They are the bulk material's, and lack a thin layer's confinement, though a monolayer's are those of the lone sheet. A crystal's have r²SCAN's shift from spin–orbit coupling, which nothing else has, and a glass's lie in the tails of its bands. No energy has vibrations or temperature.", "known_errors": "Against 10 measured activation energies of H₂'s reaction with dangling bonds and of the H's loss, with zero-point terms, HSE06 was 0.35 eV off on average (16% of their size). That missed our marks, but beat predicting no change between like cases. The others' mean misses were: HISS 0.36 eV (17%), r²SCAN 0.39 eV (18%). At the Si and Ge of a channel, its barriers counted from H₂ in the gas were on average 0.33 eV too low (21%), and its energies to free an H atom 0.48 eV too high (18%). Some of the measured barriers count from H₂ dissolved in the oxide, which could move that first error by 0.1 eV (6%) either way. Those are all in Si, SiGe, SiC or SiO₂, and no other material's, passivant's or step's energy was checked. r²SCAN's anharmonic X–H stretches were on average 2.6% from 12 measured ones, some of them on free surfaces. That failed our check, as it did no better between like cases than predicting no change. Against 10 measured levels of dangling bonds at Si and SiC under SiO₂, HSE06 was 0.58 eV off on average (28% of the gap). That failed our check, as it did no better between like cases than predicting no change. On Si its +1/0 levels were on average 0.31 eV too low (28%), and its 0/−1 levels 0.13 eV too high (12%). On SiC those of a C adatom over a second-layer C, which may not be the measured centre, were 2.01 eV too high (62%). Against 46 measured levels of main-group defects in bulk crystals, placed in the middle of such stacks' channels, HSE06 gave a value for 43, and was 0.13 eV off on average (7% of the gap). That missed our marks, but beat predicting no change between like cases. Against 24 measured levels of transition metals placed likewise, HSE06 was 0.18 eV off on average (13% of the gap). That passed our check. Against 9 measured levels in insulators, which are less surely assigned, HSE06 gave a value for 7, and was 0.54 eV off on average (8% of the insulator's calculated gap), mostly too low. That missed our marks, but beat predicting no change between like cases. Against 36 measured valence offsets at insulators, HSE06 was 0.73 eV off on average (36% of their size), mostly too low. That missed our marks, but beat predicting no change between like cases. HSE06's isotropic hyperfine couplings were a median of 22% from 9 measured ones. That missed our marks, but beat predicting no change between like cases. A 4×4 k-mesh moved r²SCAN's formation energies of seven defects by up to 0.03 eV (about 1%) in a stack on Si that is 12 Å wide, and a Si vacancy's by 0.18 eV (about 5%) in one of 11 Å. The search for forms had one round unless the method says two, and it can miss a lower one, above all in a glass. After one round, a harder search put some charge over 0.1 eV lower in r²SCAN in 18 of 70 random defects, by 0.55 eV on average (19% of those formation energies) and up to 1.3. After two, a third round did so in 8 of 50 others, by 0.47 eV on average (23% of those formation energies) and up to 1.0. A state with fewer than two unpaired electrons had our DFT code's light search for lower electronic states, and its standard one lowered none of 180 such states. In 139 defects, VASP's r²SCAN levels on the same structures differed by 0.02 eV on average (0.8% of the first layer's HSE06 gap). In 73 cases drawn at random, a wider search from another seed found a passivated form over 0.1 eV lower in r²SCAN for 21, by up to 3.44 eV (74% of its binding energy). In 69 cases, VASP's r²SCAN binding energy on the same structures differed by 0.03 eV on average (0.5%).", "notes": ["In HSE06's charge +1 the passivant has left the defect's own atoms, and bonds to Si88.", "In HSE06's charge 0 the passivant has left the defect's own atoms, and bonds to Si88.", "In HSE06's charge −1 the passivant has left the defect's own atoms, and bonds to Si88.", "The lone interstitial: In HSE06's charge +1 it brings the new bonds Si55–H209 and Ge61–H209. In HSE06's charge −1 it brings the new bond Si64–H209.", "At a level outside the gap of Si₀.₇₅Ge₀.₂₅, one of the two charges would in time give its carrier to those bands. It stays at the defect here, since this thin cell's gap is wider or its own atoms hold it.", "Bare: In HSE06's charge 0 and −1 a neighbouring Si has moved into the vacant site and left its own, which makes another defect. So a level between such a charge and another joins two different defects.", "Bare: In HSE06 these atoms have left their sites in the clean stack, by up to 3.2 Å: in charge 0 and −1, O107; in charge −2, Si96, Ge103 and O107. The energies and levels of such a charge include that rearrangement.", "Bare: In HSE06's charge −2 the defect's rebonding has left Ge95 short of a bond, about 5 Å away and 2.0 Å into the Si₀.₇₅Ge₀.₂₅ from interface 1, strained Si₀.₇₅Ge₀.₂₅(001) under SiO₂. A carrier on such an atom counts as staying at the defect, but the place given and the model of the images don't follow it there. ", "With the passivant: In HSE06's charge +1, 0 and −1 a neighbouring Si has moved into the vacant site and left its own, which makes another defect.", "With the passivant: In HSE06 these atoms have left their sites in the clean stack, by up to 3.1 Å: in charge +1, 0 and −1, O107. The energies and levels of such a charge include that rearrangement."], "conventions": "Edges, levels and orbitals count from each functional's own valence edge of Si₀.₇₅Ge₀.₂₅, where that layer comes nearest to the bare defect, though a lone interstitial inside that layer counts from the edge at its own place. A built-in field makes that edge vary with depth, which moves any energy that changes the charge. A binding energy is what it takes to remove the passivant, and a reaction energy is negative where passivation gives energy off. An energy at an edge or at mid-gap has the Fermi level there in Si₀.₇₅Ge₀.₂₅, and each defect in its lowest held charge. Atoms keep their numbers in the clean stack, added ones follow those, and z runs across the layers. Each near atom is at its periodic image nearest the defect, so a bond may cross the cell's edge. An IAO charge is an atom's charge in our DFT code's intrinsic atomic orbitals.", "band_edges_eV": {"HSE06": {"Si₀.₇₅Ge₀.₂₅": {"valence": 0.0, "conduction": 0.91}, "amorphous SiO₂": {"valence": -3.75, "conduction": 3.73}}, "HISS": {"Si₀.₇₅Ge₀.₂₅": {"valence": 0.0, "conduction": 1.17}, "amorphous SiO₂": {"valence": -4.27, "conduction": 4.28}}, "TASK": {"Si₀.₇₅Ge₀.₂₅": {"valence": 0.0, "conduction": 0.84}, "amorphous SiO₂": {"valence": -3.57, "conduction": 4.93}}, "r²SCAN": {"Si₀.₇₅Ge₀.₂₅": {"valence": 0.0, "conduction": 0.57}, "amorphous SiO₂": {"valence": -3.15, "conduction": 3.22}}, "G₀W₀ from HSE06, in the bulk crystal, on HSE06's scale, with no like correction to the defect's levels": {"known_error": "G₀W₀'s edges aren't shown to be better than the hybrids'. It has no vertex terms or vibrations, its gap of Si is 1.41 eV, or 26% over the 1.12 measured at room temperature, and a start from r²SCAN made seven crystals' gaps 6 to 15% narrower.", "Si₀.₇₅Ge₀.₂₅": {"valence": -0.55, "conduction": 0.63}}}, "binding_energy_eV": {"against a free H atom": {"with both in charge 0": {"HSE06": 2.97, "HISS": 3.27, "r²SCAN": 2.99}, "with both in charge −1": {"HSE06": 2.98, "HISS": 3.12, "r²SCAN": 2.98}, "at the valence edge": {"HSE06": 2.97, "HISS": 3.31, "r²SCAN": 2.99}, "at mid-gap": {"HSE06": 2.97, "HISS": 3.27, "r²SCAN": 2.99}, "at the conduction edge": {"HSE06": 2.98, "HISS": 3.12, "r²SCAN": 2.98}}, "against interstitial H, as found at one place 8.3 Å into the Si₀.₇₅Ge₀.₂₅": {"at the valence edge, where HSE06 gives that the charge +1": {"HSE06": 1.81, "r²SCAN": 1.94}, "at mid-gap, where HSE06 gives that the charge −1": {"HSE06": 2.27, "r²SCAN": 2.15}, "at the conduction edge, where HSE06 gives that the charge −1": {"HSE06": 1.81, "r²SCAN": 1.85}}}, "reaction_energy_at_mid-gap_eV": {"exchanging atoms with H₂ molecules": {"HSE06": -0.71, "HISS": -1.0, "r²SCAN": -0.65}}, "effect on the gap of Si₀.₇₅Ge₀.₂₅": {"bare, it has a deep level in the gap; with the passivant, it has a deep level in the gap": ["HSE06", "HISS", "TASK", "r²SCAN"]}, "lowest_held_charges_as_the_Fermi_level_rises_through_that_gap": {"bare": {"HSE06": ["0", "−1"], "HISS": ["0", "−1"], "TASK": ["0", "−1"], "r²SCAN": ["0", "−1"]}, "passivated": {"HSE06": ["0", "−1"], "HISS": ["+1", "0", "−1"], "TASK": ["0", "−1"], "r²SCAN": ["0", "−1"]}}, "charge_transition_levels_eV": {"bare": {"−1/−2": {"HSE06": 1.06, "HISS": 1.26, "TASK": 1.21, "r²SCAN": 0.84}}, "passivated": {"+1/0": {"HSE06": -0.02, "HISS": 0.04, "TASK": -0.24, "r²SCAN": -0.17}, "0/−1": {"HSE06": 0.64, "HISS": 0.95, "TASK": 0.52, "r²SCAN": 0.46}}}, "agreement_of_the_functionals": {"spread_of_the_binding_energy_at_mid-gap": "0.30 eV, or 10% of HSE06's binding energy", "all_give_the_reaction_with_the_elements_one_sign": true}, "bare_at_mid-gap_in_HSE06": [{"charge": "0", "net_spin_moment_mu_B": 0, "atoms": [{"atom": "O196", "bonds_angstrom": {"Si131": 1.628, "Si96": 1.631}, "bond_angles_degrees": [142.1], "iao_charge": -0.92, "iao_charge_in_the_clean_stack": -0.91}, {"atom": "O144", "bonds_angstrom": {"Si96": 1.64, "Si101": 1.65}, "bond_angles_degrees": [143.5], "iao_charge": -0.89, "iao_charge_in_the_clean_stack": -0.88}, {"atom": "Si96", "bonds_angstrom": {"O107": 1.63, "O196": 1.631, "O144": 1.64, "Ge103": 2.509}, "bond_angles_degrees": [96.5, 104.1, 105.4, 109.3, 113.5, 126.6], "iao_charge": 1.44, "iao_charge_in_the_clean_stack": -0.08}, {"atom": "Si89", "bonds_angstrom": {"O107": 1.673, "Si86": 2.339, "Si83": 2.345, "Si97": 2.387}, "bond_angles_degrees": [95.3, 101.4, 107.9, 110.0, 117.7, 123.9], "iao_charge": 0.47, "iao_charge_in_the_clean_stack": 0.47}, {"atom": "Si87", "bonds_angstrom": {"Si79": 2.327, "Si78": 2.343, "Ge93": 2.5}, "bond_angles_degrees": [103.4, 105.8, 106.0], "iao_charge": -0.03, "iao_charge_in_the_clean_stack": 0.02}, {"atom": "Si88", "bonds_angstrom": {"Si80": 2.332, "Si75": 2.351, "Ge91": 2.5}, "bond_angles_degrees": [102.3, 105.9, 110.0], "iao_charge": 0.03, "iao_charge_in_the_clean_stack": 0.03}, {"atom": "Si97", "bonds_angstrom": {"O197": 1.625, "O108": 1.644, "Si102": 2.383, "Si89": 2.387}, "bond_angles_degrees": [104.8, 108.2, 109.9, 110.4, 110.6, 112.8], "iao_charge": 1.04, "iao_charge_in_the_clean_stack": 1.44}, {"atom": "O107", "bonds_angstrom": {"Si96": 1.63, "Si89": 1.673}, "bond_angles_degrees": [139.5], "iao_charge": -0.89, "iao_charge_in_the_clean_stack": -0.92}], "distances_across_the_defect_angstrom": {"O196–Si96": 1.63, "O144–Si96": 1.64, "O196–O144": 2.67, "Si96–Si89": 3.1, "O144–Si89": 3.42, "O196–Si89": 3.8}, "new_bonds_angstrom": {"Si89–Si97": 2.39, "Si96–O107": 1.63, "Si96–O144": 1.64, "Si96–O196": 1.63}, "broken_bonds_angstrom": {"Si87–Si96": 3.54, "Si88–Si96": 3.93, "Si97–O107": 3.49}, "largest_move_of_a_host_atom_angstrom": {"within 5 Å": 3.05, "beyond": 0.16}, "localised_orbitals": [{"eV": 0.8, "spin": "both", "filling": 0.0, "share_on_the_near_atoms": 0.51, "largest_shares": {"Si88": 0.22, "Si87": 0.19, "Ge91": 0.05, "Ge93": 0.05}}], "included_correction_for_periodic_images_eV": 0.0}], "passivated_in_HSE06": [{"charge": "+1", "net_spin_moment_mu_B": 0, "atoms": [{"atom": "H209", "bonds_angstrom": {"Si88": 1.493}, "iao_charge": -0.09}, {"atom": "O196", "bonds_angstrom": {"Si96": 1.625, "Si131": 1.631}, "bond_angles_degrees": [143.8], "iao_charge": -0.92, "iao_charge_in_the_clean_stack": -0.91}, {"atom": "O144", "bonds_angstrom": {"Si96": 1.639, "Si101": 1.64}, "bond_angles_degrees": [145.2], "iao_charge": -0.88, "iao_charge_in_the_clean_stack": -0.88}, {"atom": "Si96", "bonds_angstrom": {"O196": 1.625, "O107": 1.631, "O144": 1.639, "Ge103": 2.505}, "bond_angles_degrees": [97.9, 103.6, 106.6, 110.0, 112.7, 125.4], "iao_charge": 1.45, "iao_charge_in_the_clean_stack": -0.08}, {"atom": "Si89", "bonds_angstrom": {"O107": 1.673, "Si86": 2.338, "Si83": 2.344, "Si97": 2.39}, "bond_angles_degrees": [94.6, 102.6, 107.8, 108.5, 118.9, 123.1], "iao_charge": 0.47, "iao_charge_in_the_clean_stack": 0.47}, {"atom": "Si87", "bonds_angstrom": {"Si79": 2.306, "Si78": 2.312, "Ge93": 2.376}, "bond_angles_degrees": [112.6, 118.3, 122.2], "iao_charge": 0.2, "iao_charge_in_the_clean_stack": 0.02}, {"atom": "Si88", "bonds_angstrom": {"H209": 1.493, "Si80": 2.325, "Si75": 2.354, "Ge91": 2.409}, "bond_angles_degrees": [102.6, 108.7, 109.5, 111.2, 111.8, 112.6], "iao_charge": 0.14, "iao_charge_in_the_clean_stack": 0.03}, {"atom": "Si97", "bonds_angstrom": {"O197": 1.617, "O108": 1.645, "Si102": 2.371, "Si89": 2.39}, "bond_angles_degrees": [105.4, 109.0, 109.1, 109.8, 110.1, 113.4], "iao_charge": 1.05, "iao_charge_in_the_clean_stack": 1.44}], "distances_across_the_defect_angstrom": {"O196–Si96": 1.62, "O144–Si96": 1.64, "O196–O144": 2.67, "Si96–Si89": 3.08, "O144–Si89": 3.42, "O196–Si89": 3.72}, "new_bonds_angstrom": {"Si88–H209": 1.49, "Si89–Si97": 2.39, "Si96–O107": 1.63, "Si96–O144": 1.64, "Si96–O196": 1.62}, "broken_bonds_angstrom": {"Si87–Si96": 3.92, "Si88–Si96": 4.14, "Si97–O107": 3.52}, "largest_move_of_a_host_atom_angstrom": {"within 5 Å": 3.12, "beyond": 0.15}, "localised_orbitals": [{"eV": 0.23, "spin": "both", "filling": 0.0, "share_on_the_near_atoms": 0.48, "largest_shares": {"Si87": 0.38}}], "included_correction_for_periodic_images_eV": 0.01}, {"charge": "0", "net_spin_moment_mu_B": 1, "atoms": [{"atom": "H209", "bonds_angstrom": {"Si88": 1.486}, "iao_charge": -0.09}, {"atom": "O196", "bonds_angstrom": {"Si131": 1.628, "Si96": 1.633}, "bond_angles_degrees": [142.5], "iao_charge": -0.92, "iao_charge_in_the_clean_stack": -0.91}, {"atom": "O144", "bonds_angstrom": {"Si96": 1.638, "Si101": 1.647}, "bond_angles_degrees": [145.6], "iao_charge": -0.89, "iao_charge_in_the_clean_stack": -0.88}, {"atom": "Si96", "bonds_angstrom": {"O107": 1.628, "O196": 1.633, "O144": 1.638, "Ge103": 2.503}, "bond_angles_degrees": [97.0, 104.5, 105.3, 109.5, 112.7, 126.6], "iao_charge": 1.44, "iao_charge_in_the_clean_stack": -0.08}, {"atom": "Si89", "bonds_angstrom": {"O107": 1.671, "Si86": 2.339, "Si83": 2.342, "Si97": 2.385}, "bond_angles_degrees": [95.1, 101.8, 108.4, 109.1, 118.2, 123.3], "iao_charge": 0.47, "iao_charge_in_the_clean_stack": 0.47}, {"atom": "Si87", "bonds_angstrom": {"Si79": 2.316, "Si78": 2.336, "Ge93": 2.401}, "bond_angles_degrees": [107.2, 113.0, 115.5], "iao_charge": -0.03, "iao_charge_in_the_clean_stack": 0.02}, {"atom": "Si88", "bonds_angstrom": {"H209": 1.486, "Si80": 2.329, "Si75": 2.357, "Ge91": 2.395}, "bond_angles_degrees": [102.9, 109.2, 109.8, 110.8, 110.8, 112.9], "iao_charge": 0.14, "iao_charge_in_the_clean_stack": 0.03}, {"atom": "Si97", "bonds_angstrom": {"O197": 1.625, "O108": 1.644, "Si102": 2.369, "Si89": 2.385}, "bond_angles_degrees": [105.1, 108.9, 109.2, 110.2, 110.5, 112.9], "iao_charge": 1.03, "iao_charge_in_the_clean_stack": 1.44}], "distances_across_the_defect_angstrom": {"O196–Si96": 1.63, "O144–Si96": 1.64, "O196–O144": 2.67, "Si96–Si89": 3.09, "O144–Si89": 3.42, "O196–Si89": 3.76}, "new_bonds_angstrom": {"Si88–H209": 1.49, "Si89–Si97": 2.39, "Si96–O107": 1.63, "Si96–O144": 1.64, "Si96–O196": 1.63}, "broken_bonds_angstrom": {"Si87–Si96": 3.65, "Si88–Si96": 4.12, "Si97–O107": 3.5}, "largest_move_of_a_host_atom_angstrom": {"within 5 Å": 3.08, "beyond": 0.14}, "hirshfeld_spins": {"Si87": 0.5}, "hyperfine_couplings_MHz": [{"atom": "Si87", "isotope": "Si-29", "isotropic": -268.5, "principal_values": [-399.6, -203.4, -202.5]}, {"atom": "Si82", "isotope": "Si-29", "isotropic": -17.8, "principal_values": [-29.4, -12.5, -11.6]}, {"atom": "H209", "isotope": "H-1", "isotropic": 12.0, "principal_values": [7.3, 8.1, 20.6]}, {"atom": "Ge69", "isotope": "Ge-73", "isotropic": -11.6, "principal_values": [-16.5, -9.3, -8.9]}], "included_correction_for_periodic_images_eV": 0.0, "near_atoms_angstrom": {"O107": [0.71, 0.94, 0.07], "Si96": [-0.32, 0.67, 1.3], "H209": [-0.34, -1.12, -0.97], "O196": [0.61, 0.21, 2.56], "Si88": [0.63, -1.91, -1.76], "Ge103": [-1.99, -1.2, 1.47], "Si89": [1.73, 2.15, -0.47], "O144": [-0.98, 2.13, 1.62], "Si87": [-2.25, 0.99, -1.78], "Si131": [1.48, -1.05, 3.13], "Si75": [1.92, -0.44, -3.09], "Si83": [3.27, 0.94, -1.75], "O190": [2.79, -1.37, 2.24], "Ge91": [1.97, -3.29, -0.34], "Si78": [-0.82, 2.22, -3.17], "Si101": [-1.89, 3.37, 1.02], "Si86": [0.55, 3.58, -1.89], "Ge93": [-3.58, 2.28, -0.26], "Ge95": [-3.24, -2.78, -0.22], "Si80": [-0.73, -3.24, -3.1], "Si97": [2.37, 3.86, 1.07], "O197": [2.08, 3.33, 2.58], "Si79": [-3.52, -0.38, -3.15], "Si102": [0.97, -5.13, 0.81], "O108": [3.93, 4.29, 0.83]}}, {"charge": "−1", "net_spin_moment_mu_B": 0, "atoms": [{"atom": "H209", "bonds_angstrom": {"Si88": 1.477}, "iao_charge": -0.08}, {"atom": "O196", "bonds_angstrom": {"Si131": 1.624, "Si96": 1.652}, "bond_angles_degrees": [141.4], "iao_charge": -0.93, "iao_charge_in_the_clean_stack": -0.91}, {"atom": "O144", "bonds_angstrom": {"Si96": 1.641, "Si101": 1.652}, "bond_angles_degrees": [145.7], "iao_charge": -0.89, "iao_charge_in_the_clean_stack": -0.88}, {"atom": "Si96", "bonds_angstrom": {"O107": 1.629, "O144": 1.641, "O196": 1.652, "Ge103": 2.492}, "bond_angles_degrees": [94.7, 102.2, 105.4, 108.0, 113.1, 130.2], "iao_charge": 1.42, "iao_charge_in_the_clean_stack": -0.08}, {"atom": "Si89", "bonds_angstrom": {"O107": 1.663, "Si83": 2.337, "Si86": 2.345, "Si97": 2.381}, "bond_angles_degrees": [95.7, 100.5, 108.5, 111.4, 117.2, 123.4], "iao_charge": 0.48, "iao_charge_in_the_clean_stack": 0.47}, {"atom": "Si87", "bonds_angstrom": {"Si79": 2.334, "Si78": 2.359, "Ge93": 2.42}, "bond_angles_degrees": [98.2, 103.5, 105.9], "iao_charge": -0.29, "iao_charge_in_the_clean_stack": 0.02}, {"atom": "Si88", "bonds_angstrom": {"H209": 1.477, "Si80": 2.333, "Si75": 2.362, "Ge91": 2.378}, "bond_angles_degrees": [103.6, 107.9, 109.8, 110.7, 110.7, 113.6], "iao_charge": 0.15, "iao_charge_in_the_clean_stack": 0.03}, {"atom": "Si97", "bonds_angstrom": {"O197": 1.633, "O108": 1.644, "Si102": 2.364, "Si89": 2.381}, "bond_angles_degrees": [104.9, 108.6, 109.1, 110.4, 111.4, 112.3], "iao_charge": 1.02, "iao_charge_in_the_clean_stack": 1.44}], "distances_across_the_defect_angstrom": {"O144–Si96": 1.64, "O196–Si96": 1.65, "O196–O144": 2.66, "Si96–Si89": 3.09, "O144–Si89": 3.41, "O196–Si89": 3.8}, "new_bonds_angstrom": {"Si88–H209": 1.48, "Si89–Si97": 2.38, "Si96–O107": 1.63, "Si96–O144": 1.64, "Si96–O196": 1.65}, "broken_bonds_angstrom": {"Si87–Si96": 3.3, "Si88–Si96": 4.05, "Si97–O107": 3.47}, "largest_move_of_a_host_atom_angstrom": {"within 5 Å": 3.02, "beyond": 0.14}, "localised_orbitals": [{"eV": 0.34, "spin": "both", "filling": 1.0, "share_on_the_near_atoms": 0.48, "largest_shares": {"Si87": 0.32, "Ge93": 0.06}}], "included_correction_for_periodic_images_eV": 0.01}], "hydrogen's_vibrations_in_r²SCAN": {"charge": "0", "stretches_with_only_that_bond's_atoms_moving_per_cm": [{"bond": "Si88–H209", "length_angstrom": 1.485, "with_H": {"harmonic": 2186, "anharmonic_fundamental": 2105}, "with_D": {"harmonic": 1572, "anharmonic_fundamental": 1531}}], "harmonic_modes_of_its_H_with_all_other_atoms_held_per_cm": [572, 656, 2152], "their_zero_point_energy_eV": {"H": 0.21, "D": 0.148}}, "higher_forms_with_the_passivant": {"charge +1": {"r²SCAN": [{"eV_higher": 1.0, "net_spin_moment_mu_B": 0, "new_bonds_angstrom": {"Si89–Si96": 2.43, "Si89–O144": 1.66, "O196–H209": 0.97}, "broken_bonds_angstrom": {"Si83–Si89": 3.76}}, {"eV_higher": 1.03, "net_spin_moment_mu_B": 0, "new_bonds_angstrom": {"Si89–Si96": 2.43, "Si89–O144": 1.67, "O196–H209": 0.96}, "broken_bonds_angstrom": {"Si83–Si89": 3.75}}, {"eV_higher": 1.17, "net_spin_moment_mu_B": 0, "new_bonds_angstrom": {"Si87–H209": 1.5, "Si89–O196": 1.66, "Si96–Si131": 2.5, "Si96–O144": 1.67, "Si96–O196": 1.65}, "broken_bonds_angstrom": {"Si87–Si96": 3.85, "Si88–Si96": 4.3, "Si131–O196": 3.31}}, {"eV_higher": 1.21, "net_spin_moment_mu_B": 0, "new_bonds_angstrom": {"Si89–H209": 1.51, "Si96–O144": 1.66, "Si96–O196": 1.66}, "broken_bonds_angstrom": {"Si87–Si96": 2.66, "Si88–Si96": 3.93}}, {"eV_higher": 1.3, "net_spin_moment_mu_B": 0, "new_bonds_angstrom": {"Si89–Si97": 2.39, "Si96–O107": 1.65, "Si96–O144": 1.67, "O196–H209": 0.96}, "broken_bonds_angstrom": {"Si88–Si96": 3.84, "Si97–O107": 3.55}}, {"eV_higher": 1.44, "net_spin_moment_mu_B": 0, "new_bonds_angstrom": {"Si89–O144": 1.66, "Si89–H209": 1.49, "Si96–O196": 1.7}, "broken_bonds_angstrom": {"Si83–Si89": 3.63}}, {"eV_higher": 1.6, "net_spin_moment_mu_B": 0, "new_bonds_angstrom": {"Si89–Si97": 2.38, "Si96–O107": 1.61, "Si96–O144": 1.81, "Si96–O196": 1.63, "O144–H209": 0.99}, "broken_bonds_angstrom": {"Si87–Si96": 3.56, "Si88–Si96": 3.9, "Si97–O107": 3.45}}, {"eV_higher": 1.95, "net_spin_moment_mu_B": 0, "new_bonds_angstrom": {"Si89–Si97": 2.39, "Si96–O107": 1.64, "Si96–O144": 1.65, "Si96–O196": 1.66, "O197–H209": 0.98}, "broken_bonds_angstrom": {"Si87–Si96": 3.54, "Si88–Si96": 3.94, "Si97–O107": 3.46}}]}, "charge 0": {"r²SCAN": [{"eV_higher": 0.67, "net_spin_moment_mu_B": 1, "new_bonds_angstrom": {"Si88–H209": 1.49, "Si89–Si96": 2.5, "Si96–O144": 1.66, "Si96–O196": 1.65}, "broken_bonds_angstrom": {"Si87–Si96": 3.48, "Si88–Si96": 3.97}}, {"eV_higher": 0.73, "net_spin_moment_mu_B": 1, "new_bonds_angstrom": {"Si87–H209": 1.5, "Si89–Si96": 2.5, "Si96–O144": 1.66, "Si96–O196": 1.65}, "broken_bonds_angstrom": {"Si87–Si96": 3.61, "Si88–Si96": 3.89}}, {"eV_higher": 1.05, "net_spin_moment_mu_B": 1, "new_bonds_angstrom": {"Si89–Si96": 2.43, "Si89–O144": 1.67, "O196–H209": 0.97}, "broken_bonds_angstrom": {"Si83–Si89": 3.54}}, {"eV_higher": 1.19, "net_spin_moment_mu_B": 1, "new_bonds_angstrom": {"Si89–H209": 1.51, "Si96–O144": 1.67, "Si96–O196": 1.67}, "broken_bonds_angstrom": {"Si88–Si96": 3.69}}, {"eV_higher": 1.23, "net_spin_moment_mu_B": 1, "new_bonds_angstrom": {"Si87–H209": 1.49, "Si89–O196": 1.66, "Si96–Si131": 2.5, "Si96–O144": 1.67, "Si96–O196": 1.64}, "broken_bonds_angstrom": {"Si87–Si96": 3.84, "Si88–Si96": 4.07, "Si131–O196": 3.3}}, {"eV_higher": 1.38, "net_spin_moment_mu_B": 1, "new_bonds_angstrom": {"Si89–Si97": 2.38, "Si96–O107": 1.65, "Si96–O144": 1.68, "O196–H209": 0.96}, "broken_bonds_angstrom": {"Si88–Si96": 3.56, "Si97–O107": 3.52}}, {"eV_higher": 1.45, "net_spin_moment_mu_B": 1, "new_bonds_angstrom": {"Si89–O144": 1.66, "Si89–H209": 1.49, "Si96–O196": 1.71}, "broken_bonds_angstrom": {"Si83–Si89": 3.42}}, {"eV_higher": 1.51, "net_spin_moment_mu_B": 1, "new_bonds_angstrom": {"Si89–Si96": 2.51, "Si96–O196": 1.69, "O144–H209": 0.97}, "broken_bonds_angstrom": {"Si87–Si96": 3.02}}, {"eV_higher": 1.99, "net_spin_moment_mu_B": 1, "new_bonds_angstrom": {"Si89–Si97": 2.38, "Si96–O107": 1.61, "Si96–O144": 1.83, "Si96–O196": 1.65, "O144–H209": 0.98}, "broken_bonds_angstrom": {"Si87–Si96": 3.31, "Si88–Si96": 3.71, "Si97–O107": 3.43}}, {"eV_higher": 2.36, "net_spin_moment_mu_B": 1, "new_bonds_angstrom": {"Si89–Si97": 2.38, "Si96–O107": 1.63, "Si96–O144": 1.65, "Si96–O196": 1.68, "O197–H209": 0.98}, "broken_bonds_angstrom": {"Si87–Si96": 3.39, "Si88–Si96": 3.81, "Si97–O107": 3.42}}]}, "charge −1": {"r²SCAN": [{"eV_higher": 0.48, "net_spin_moment_mu_B": 0, "new_bonds_angstrom": {"Si88–H209": 1.48, "Si89–Si96": 2.47, "Si96–O144": 1.68, "Si96–O196": 1.69}, "broken_bonds_angstrom": {"Si87–Si96": 2.9, "Si88–Si96": 3.81}}, {"eV_higher": 0.64, "net_spin_moment_mu_B": 0, "new_bonds_angstrom": {"Si87–H209": 1.49, "Si89–Si96": 2.48, "Si96–O144": 1.67, "Si96–O196": 1.66}, "broken_bonds_angstrom": {"Si87–Si96": 3.55, "Si88–Si96": 3.53}}, {"eV_higher": 0.88, "net_spin_moment_mu_B": 0, "new_bonds_angstrom": {"Si89–Si96": 2.52, "Si96–O196": 1.75, "O144–H209": 0.97}}, {"eV_higher": 1.01, "net_spin_moment_mu_B": 0, "new_bonds_angstrom": {"Si89–Si96": 2.45, "Si89–O144": 1.71, "O196–H209": 0.96}, "broken_bonds_angstrom": {"Si83–Si89": 3.12}}, {"eV_higher": 1.09, "net_spin_moment_mu_B": 0, "new_bonds_angstrom": {"Si89–Si96": 2.48, "Si89–O144": 1.71, "O196–H209": 0.96}, "broken_bonds_angstrom": {"Si83–Si89": 3.1}}, {"eV_higher": 1.36, "net_spin_moment_mu_B": 0, "new_bonds_angstrom": {"Si89–O144": 1.69, "Si89–H209": 1.51, "Si96–O196": 1.72}, "broken_bonds_angstrom": {"Si83–Si89": 3.05}}]}}, "run_times": ["r²SCAN relaxation in our DFT code, 64 runs (207 to 209 atoms): 37 to 760 s each on 16 vCPUs (AMD EPYC, AMD EPYC 9755, AMD EPYC 9R45, Intel Xeon, Intel Xeon 6975P-C, Intel Xeon Platinum 8488C).", "search of the defect's forms with the learned potential PET-MAD, 6 runs (207 to 209 atoms): 221 to 531 s each on 16 vCPUs (AMD EPYC, Intel Xeon).", "r²SCAN single point with a search for lower states in our DFT code, 7 runs (207 to 209 atoms): 89 to 239 s each on 16 vCPUs (AMD EPYC, AMD EPYC 9755, AMD EPYC 9R45, Intel Xeon 6975P-C).", "r²SCAN rough single points on the proposed forms in our DFT code, 18 runs (207 to 209 atoms): 22 to 205 s each on 16 vCPUs (AMD EPYC, AMD EPYC 9755, Intel Xeon, Intel Xeon 6975P-C).", "relaxations with a learned potential, and not DFT, 19 runs (207 to 209 atoms): 3 to 13 s each on one shared H100.", "HSE06 relaxation in our DFT code, 11 runs (207 to 209 atoms): 219 to 1,357 s each on 16 vCPUs (AMD EPYC, AMD EPYC 9755, AMD EPYC 9R45, Intel Xeon, Intel Xeon 6975P-C).", "HSE06 single point with a search for lower states in our DFT code, 4 runs (208 atoms): 30 to 36 s each on one H100.", "HSE06 single point with a search for lower states in our DFT code, 6 runs (207 to 209 atoms): 488 to 1,226 s each on 32 vCPUs (AMD EPYC, AMD EPYC 9755, Intel Xeon).", "HISS single point with a search for lower states in our DFT code, 3 runs (207 atoms): 510 to 951 s each on 32 vCPUs (AMD EPYC, AMD EPYC 9755, Intel Xeon).", "HISS single point with a search for lower states in our DFT code (208 atoms): 58 s on one H200.", "TASK single point with a search for lower states in our DFT code, 4 runs (207 to 208 atoms): 91 to 315 s each on 16 vCPUs (AMD EPYC, AMD EPYC 9755, Intel Xeon 6975P-C).", "r²SCAN relaxation in our DFT code, 44 runs (208 atoms): 10 to 34 s each on one H100.", "r²SCAN single point with a search for lower states in our DFT code, 6 runs (208 atoms): 10 to 19 s each on one H100.", "HSE06 relaxation in our DFT code, 3 runs (208 atoms): 15 to 20 s each on one H100.", "HISS single point with a search for lower states in our DFT code, 3 runs (208 atoms): 46 to 62 s each on one H100.", "TASK single point with a search for lower states in our DFT code, 3 runs (208 atoms): 12 to 29 s each on one H100.", "r²SCAN displacements of hydrogen in our DFT code (208 atoms): 920 s on 16 vCPUs (AMD EPYC 9755)."]}